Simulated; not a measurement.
{"material": "amorphous SiO₂/largely crystalline HfO₂ with an oxide layer of 50% Lu and 50% P", "family": "dipole layers between amorphous silica and largely crystalline hafnia", "design": {"dopant": "P", "codopant": "Lu", "share": 50}, "added_cations_1e14_per_cm2": {"Lu": 3.63, "P": 3.63}, "method": "Learned potentials made this structure. NEP89 quenched the two films, and PET-MAD relaxed them, and then, with every mass set to 25 u, melted the middle of the stack at 5000 K, held it at 3200 K for 4.5 ps, cooled it to 1400 K in 9 ps and then to 100 K, and relaxed it. r²SCAN at 500 eV (PAW, Γ point, dipole correction) then relaxed it for up to 12 steps, towards 0.12 eV/Å. Atoms tagged 0 stayed where the potentials put them, and those tagged 2 moved as one body. The undoped stacks' and crystalline oxides' values were calculated beforehand in the DFT code, with the same PAW files. A threshold shift is the vacuum step of a blank, which is the same stack with a layer of HfO₂, less this stack's. In trials with P alone, no chain of bonds joined the silica to the hafnia in 3 of 16 cells. The shift of such a cell is that of two separate faces with the oxide between them, and not of a bonded gate stack.", "check_against_measurements": "This method missed its check: for six elements, differences between mean shifts were 0.32 V off, where 0.25 was allowed and predicting no change gives 0.44. That supports a large change's direction, and not its size. The other quantities are unchecked. No measured shift was compared for Lu. No measured shift was compared for P.", "limits": "There is no silicon channel, gate metal or fixed charge, and the layer was put at the interface by hand. The potentials have no explicit long-range electrostatics. PET-MAD's energies favour large dipoles more than r²SCAN's do, so it probably exaggerates differences between layers. The slab's free faces can set its gap. The melt's height is fixed by an assumed volume for each oxide, which the added thickness mostly repeats.", "note": "This is one small glass. Its step scatters from glass to glass by 0.6 to 1.2 V, depending on the layer, so only the mean of many is a prediction. A state's shares are as the DFT code divides it among the atoms, and another division would give other shares.", "zero_of_the_shifts": "The blank only adds HfO₂ to HfO₂, which should shift nothing, yet its vacuum step lies 0.26 ± 0.05 V from that of the stack with no layer, for an unknown cause. So the zero of these shifts is unsure by about that much, and those from the blank were mostly more negative than the measured ones.", "threshold_shift_of_all_cells_V": {"mean": -0.295, "standard_error": 0.094, "cells": 126, "mean_from_the_stack_with_no_layer": -0.034}, "r2SCAN": {"vacuum_step_hafnia_less_silica_eV": -2.718, "slab_gap_eV": 2.373, "highest_filled_state_shares": {"O": 0.89, "Si": 0.04, "Hf": 0.0, "Lu": 0.07, "P": 0.0}, "lowest_empty_state_shares": {"O": 0.41, "Si": 0.0, "Hf": 0.59, "Lu": 0.0, "P": 0.0}, "threshold_shift_V": 0.896, "largest_force_left_eV_per_angstrom": 0.11, "dopants": {"Lu": {"effective_coordination_number": 4.39, "oxygen_bond_angstrom": 2.162, "share_of_its_oxygens_on_Si": 0.55, "share_of_its_oxygens_on_Hf": 0.25}, "P": {"effective_coordination_number": 3.95, "oxygen_bond_angstrom": 1.541, "share_of_its_oxygens_on_Si": 0.12, "share_of_its_oxygens_on_Hf": 0.62}}, "Si_O_Si_bridges": 43, "oxygens_on_one_Si": 10, "O_O_bonds": 0}, "structure_from_the_learned_potentials": {"cell_angstrom": [10.5, 10.5, 30.0], "elements": "O O Si O O O O O O Si Si Si Si O O Si O Si O O O Si Si O O Si O O Si O O O O Si O Si Si O O Si O O O O O O O O Si O O O Si O O O O Si Si Si Si O Si Si O O O O O Si O O Hf O O Hf O Hf Hf O O O Hf Hf O O Hf O Hf O Hf O O O Hf O Hf O O O O O Hf O O O O O O O O O O O O O O O O Hf O O Hf Hf O O O Hf O O Hf Hf O O O Hf O O Hf Hf O Hf Hf Hf O Lu O O Lu O O P O O P O O O O O Lu P O P O O O Lu", "tags": "110010010100100011101110111010101001111001101001011001010110000100111010212121212121211122222212111112212222111211112111111211222211222212212122111111111111111111111111", "positions_angstrom": [[5.949, 4.818, 18.517], [4.305, 8.33, 10.045], [0.344, 5.976, 6.333], [9.718, 9.804, 5.521], [0.771, 2.469, 10.597], [4.152, 6.838, 8.02], [7.251, 0.693, 5.405], [9.077, 5.898, 14.026], [0.529, 8.757, 7.64], [5.833, 8.678, 13.361], [0.458, 9.596, 9.012], [3.5, 6.407, 6.592], [3.832, 1.843, 10.597], [6.832, 5.11, 6.883], [0.654, 3.058, 8.064], [5.507, 4.121, 6.751], [7.04, 10.32, 9.883], [9.608, 7.678, 10.619], [8.02, 5.432, 9.296], [6.113, 8.684, 8.025], [2.867, 1.776, 9.266], [4.674, 4.355, 9.671], [7.326, 5.71, 10.719], [4.323, 5.068, 6.136], [10.461, 8.231, 12.061], [1.313, 9.174, 11.652], [10.457, 4.67, 12.148], [5.189, 3.599, 8.259], [1.274, 2.013, 9.106], [5.562, 2.706, 5.879], [5.737, 5.491, 10.328], [8.28, 10.356, 7.609], [6.92, 1.77, 11.792], [6.818, 10.139, 8.292], [4.544, 0.043, 5.489], [1.298, 1.696, 11.951], [9.862, 1.942, 14.073], [6.289, 10.043, 12.552], [9.583, 9.082, 9.766], [5.759, 1.071, 6.042], [3.595, 9.379, 7.64], [2.891, 1.841, 11.928], [4.739, 0.528, 10.66], [9.48, 6.137, 7.262], [0.684, 2.327, 13.263], [8.721, 3.647, 7.613], [3.735, 7.748, 5.63], [1.6, 9.14, 10.05], [0.486, 8.895, 6.006], [3.114, 4.667, 9.562], [0.055, 6.601, 9.961], [1.92, 6.02, 6.81], [4.563, 8.34, 8.444], [8.803, 3.199, 13.84], [1.916, 9.595, 5.561], [4.8, 3.106, 10.712], [0.292, 7.362, 5.436], [3.754, 7.746, 11.484], [6.283, 0.463, 11.154], [8.717, 0.44, 6.137], [3.476, 9.358, 6.011], [0.119, 4.393, 5.854], [10.071, 3.192, 6.848], [9.099, 4.694, 12.97], [9.642, 1.796, 6.136], [0.574, 0.648, 8.636], [2.765, 8.869, 12.255], [0.81, 0.163, 11.983], [7.767, 4.778, 11.964], [8.234, 5.179, 7.75], [8.092, 7.198, 11.078], [5.866, 0.78, 7.639], [6.632, 5.942, 23.068], [6.412, 4.387, 16.212], [4.884, 7.056, 22.777], [2.304, 0.395, 17.062], [6.631, 4.569, 24.54], [4.94, 1.429, 19.79], [1.385, 3.279, 24.168], [7.192, 8.546, 20.15], [3.134, 4.57, 24.539], [6.542, 0.596, 20.973], [8.384, 8.529, 24.164], [8.401, 6.812, 20.114], [1.386, 9.784, 22.581], [10.002, 8.509, 15.867], [1.194, 9.86, 20.382], [10.13, 6.113, 20.967], [3.132, 5.942, 23.065], [3.133, 9.819, 24.54], [10.134, 0.696, 23.064], [10.133, 4.572, 24.541], [3.134, 2.129, 24.594], [6.634, 7.378, 24.593], [1.402, 6.253, 20.029], [1.385, 4.533, 22.584], [4.978, 4.96, 20.388], [6.792, 5.825, 21.014], [3.968, 9.756, 16.66], [3.532, 1.529, 18.062], [0.641, 7.033, 18.38], [8.382, 4.534, 22.585], [8.384, 3.278, 24.167], [10.219, 0.592, 20.997], [10.134, 2.13, 24.592], [3.133, 7.378, 24.59], [4.884, 1.807, 22.777], [10.134, 7.381, 24.592], [3.218, 5.786, 20.977], [3.211, 0.317, 20.801], [2.4, 8.224, 20.413], [8.382, 9.783, 22.58], [0.033, 1.838, 15.594], [9.849, 8.769, 20.048], [8.455, 4.78, 19.348], [4.958, 7.153, 19.6], [8.383, 7.058, 22.776], [1.576, 4.554, 19.125], [6.19, 3.147, 20.551], [9.966, 8.448, 17.77], [1.124, 9.85, 18.295], [8.47, 10.323, 18.204], [6.183, 8.192, 18.278], [6.633, 0.693, 23.067], [9.001, 0.628, 13.833], [5.286, 0.894, 15.014], [10.133, 9.822, 24.533], [1.385, 8.529, 24.164], [4.883, 9.78, 22.583], [1.385, 1.81, 22.777], [8.374, 10.404, 20.327], [8.086, 3.493, 20.758], [4.884, 4.531, 22.582], [6.634, 2.128, 24.593], [6.634, 9.82, 24.539], [4.884, 8.526, 24.166], [7.796, 1.448, 16.313], [8.383, 1.809, 22.776], [3.133, 0.693, 23.068], [2.744, 3.523, 18.016], [1.383, 7.058, 22.775], [4.338, 8.729, 20.707], [10.133, 5.944, 23.068], [4.884, 3.278, 24.166], [8.55, 1.984, 19.668], [7.692, 3.394, 17.708], [1.055, 2.083, 17.744], [9.628, 3.687, 16.995], [1.418, 5.249, 10.726], [4.55, 9.126, 14.34], [6.387, 1.374, 18.243], [4.216, 10.341, 15.226], [2.787, 0.473, 15.045], [1.55, 3.844, 16.226], [7.29, 0.45, 17.335], [5.125, 7.632, 12.375], [5.605, 6.737, 16.931], [4.994, 9.751, 19.196], [6.584, 9.69, 16.865], [8.173, 7.394, 18.165], [7.061, 1.454, 13.815], [5.475, 5.216, 17.08], [7.122, 8.241, 14.15], [0.378, 2.962, 16.618], [2.846, 6.46, 11.534], [3.946, 3.296, 19.701], [4.0, 4.778, 17.01], [9.15, 7.918, 14.056]]}, "structure_after_r2SCAN": {"cell_angstrom": [10.5, 10.5, 30.0], "elements": "O O Si O O O O O O Si Si Si Si O O Si O Si O O O Si Si O O Si O O Si O O O O Si O Si Si O O Si O O O O O O O O Si O O O Si O O O O Si Si Si Si O Si Si O O O O O Si O O Hf O O Hf O Hf Hf O O O Hf Hf O O Hf O Hf O Hf O O O Hf O Hf O O O O O Hf O O O O O O O O O O O O O O O O Hf O O Hf Hf O O O Hf O O Hf Hf O O O Hf O O Hf Hf O Hf Hf Hf O Lu O O Lu O O P O O P O O O O O Lu P O P O O O Lu", "tags": "110010010100100011101110111010101001111001101001011001010110000100111010212121212121211122222212111112212222111211112111111211222211222212212122111111111111111111111111", "positions_angstrom": [[6.013, 5.574, 18.452], [4.317, 8.388, 10.052], [0.344, 5.976, 6.333], [9.718, 9.804, 5.521], [0.743, 2.476, 10.61], [4.152, 6.838, 8.02], [7.251, 0.693, 5.405], [9.089, 6.157, 13.984], [0.529, 8.757, 7.64], [5.846, 8.934, 13.391], [0.458, 9.596, 9.012], [3.5, 6.407, 6.592], [3.82, 1.905, 10.604], [6.832, 5.11, 6.883], [0.654, 3.058, 8.064], [5.507, 4.121, 6.751], [7.054, 10.323, 9.881], [9.602, 7.741, 10.613], [8.048, 5.441, 9.301], [6.113, 8.684, 8.025], [2.851, 1.823, 9.286], [4.678, 4.41, 9.644], [7.329, 5.779, 10.69], [4.323, 5.068, 6.136], [10.441, 8.308, 12.06], [1.302, 9.252, 11.672], [10.494, 4.825, 12.166], [5.189, 3.599, 8.259], [1.252, 2.019, 9.115], [5.562, 2.706, 5.879], [5.748, 5.545, 10.303], [8.28, 10.356, 7.609], [7.044, 1.909, 11.635], [6.818, 10.139, 8.292], [4.544, 0.043, 5.489], [1.288, 1.744, 11.971], [9.917, 2.219, 14.152], [6.365, 10.252, 12.554], [9.576, 9.139, 9.77], [5.759, 1.071, 6.042], [3.595, 9.379, 7.64], [2.884, 1.848, 11.938], [4.789, 0.635, 10.66], [9.48, 6.137, 7.262], [0.728, 2.443, 13.28], [8.721, 3.647, 7.613], [3.735, 7.748, 5.63], [1.599, 9.201, 10.078], [0.486, 8.895, 6.006], [3.13, 4.76, 9.513], [0.078, 6.689, 9.961], [1.92, 6.02, 6.81], [4.563, 8.34, 8.444], [8.869, 3.467, 13.862], [1.916, 9.595, 5.561], [4.737, 3.205, 10.746], [0.292, 7.362, 5.436], [3.776, 7.868, 11.514], [6.344, 0.58, 11.102], [8.717, 0.44, 6.137], [3.476, 9.358, 6.011], [0.119, 4.393, 5.854], [10.071, 3.192, 6.848], [9.13, 4.926, 12.957], [9.642, 1.796, 6.136], [0.574, 0.648, 8.636], [2.754, 8.962, 12.278], [0.774, 0.219, 12.063], [7.784, 4.904, 11.98], [8.234, 5.179, 7.75], [8.079, 7.272, 11.033], [5.866, 0.78, 7.639], [6.708, 6.696, 23.018], [6.531, 5.176, 16.149], [4.959, 7.81, 22.727], [2.421, 1.049, 16.989], [6.707, 5.323, 24.49], [5.018, 2.165, 19.73], [1.461, 4.033, 24.118], [7.25, 9.294, 20.086], [3.21, 5.324, 24.488], [6.612, 1.342, 20.928], [8.46, 9.283, 24.114], [8.489, 7.571, 20.04], [1.462, 10.538, 22.531], [10.03, 8.956, 15.802], [1.239, 10.573, 20.308], [10.202, 6.834, 20.92], [3.208, 6.696, 23.015], [3.209, 10.573, 24.49], [10.209, 1.45, 23.014], [10.209, 5.326, 24.49], [3.209, 2.883, 24.544], [6.709, 8.133, 24.542], [1.486, 6.969, 19.984], [1.461, 5.287, 22.534], [5.059, 5.707, 20.315], [6.881, 6.573, 20.958], [4.075, 10.324, 16.655], [3.662, 2.214, 17.961], [0.657, 7.775, 18.395], [8.457, 5.288, 22.535], [8.46, 4.032, 24.117], [10.298, 1.332, 20.95], [10.209, 2.884, 24.542], [3.208, 8.132, 24.54], [4.959, 2.561, 22.727], [10.209, 8.136, 24.542], [3.301, 6.516, 20.936], [3.292, 1.072, 20.759], [2.472, 8.959, 20.369], [8.458, 10.537, 22.53], [0.134, 2.273, 15.675], [9.902, 9.515, 20.018], [8.535, 5.523, 19.256], [5.021, 7.899, 19.556], [8.459, 7.812, 22.726], [1.731, 5.33, 18.99], [6.271, 3.906, 20.518], [10.023, 9.165, 17.67], [1.217, 10.535, 18.212], [8.593, 11.078, 18.145], [6.224, 8.932, 18.201], [6.709, 1.447, 23.017], [9.02, 0.917, 13.988], [5.326, 1.318, 14.866], [10.208, 10.576, 24.483], [1.46, 9.283, 24.114], [4.959, 10.534, 22.533], [1.461, 2.564, 22.727], [8.443, 11.157, 20.27], [8.165, 4.263, 20.695], [4.96, 5.285, 22.532], [6.71, 2.883, 24.543], [6.71, 10.574, 24.489], [4.96, 9.28, 24.116], [7.857, 2.194, 16.265], [8.459, 2.564, 22.726], [3.209, 1.447, 23.018], [2.857, 4.207, 17.925], [1.459, 7.813, 22.725], [4.412, 9.48, 20.658], [10.208, 6.698, 23.018], [4.96, 4.032, 24.116], [8.618, 2.736, 19.638], [7.821, 4.159, 17.591], [1.169, 2.754, 17.787], [9.786, 4.307, 16.891], [1.475, 5.354, 10.724], [4.586, 9.494, 14.36], [6.497, 2.104, 18.222], [4.275, 10.769, 15.16], [2.841, 0.882, 14.976], [1.695, 4.309, 16.065], [7.391, 1.197, 17.298], [5.127, 7.859, 12.448], [5.62, 7.48, 16.873], [5.06, 10.494, 19.15], [6.698, 10.433, 16.831], [8.216, 8.147, 18.105], [7.124, 1.805, 13.679], [5.548, 5.956, 17.007], [7.108, 8.475, 14.218], [0.507, 3.508, 16.568], [2.92, 6.545, 11.575], [4.041, 4.031, 19.609], [4.097, 5.455, 16.901], [9.152, 8.186, 14.031]]}, "run_times": ["melt and quench of 2 cells with the learned potential PET-MAD, 64 runs (168 atoms): 2,691 to 5,800 s each on 4 vCPUs (AMD EPYC, Intel Xeon).", "r²SCAN relaxation, 128 runs (168 atoms): 142 to 1,393 s each on 16 vCPUs (AMD EPYC, Intel Xeon).", "HSE06 single point, 4 runs (168 atoms): 432 to 876 s each on 16 vCPUs (AMD EPYC, Intel Xeon)."]}